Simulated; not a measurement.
{"formula": "NiCu7Zn4", "space_group": "P-1", "property": "electric field gradients and quadrupole couplings", "method": {"name": "r²SCAN", "program": "our DFT code", "known_error": "In our tests on 74 crystals, 83 quadrupole couplings of various elements lay typically 10% from the measured ones, and within 25% four times in five, though small ones can be far off."}, "notes": ["The gradients are for atoms at rest. Vzz is the tensor's principal value of largest size. A coupling is the size of eQVzz/h, for the isotope's tabulated quadrupole moment Q (Stone, IAEA, INDC(NDS)-0833, 2021). A site's number counts its element's sites in the structure's order.", "The gradient at Ni is less sure than the known error says. In our repeats of gradients over 0.3 × 10²¹ V/m² that passed our other checks, our DFT code's and VASP's sizes differed by over a quarter at 17 of 48 sites of Ni and 12 of 44 of Ir, against 4% of all others."], "caution": "Some of these results are doubtful; see the notes after them.", "structure": {"cell": {"a": 4.482, "b": 5.113, "c": 6.758, "alpha": 101.63, "beta": 108.2, "gamma": 89.84}, "sites": [["Ni", "1a", 0, 0, 0], ["Cu", "1c", 0, 0.5, 0], ["Cu", "2i", 0.1683, 0.4174, 0.6673], ["Cu", "2i", 0.3281, 0.8319, 0.331], ["Cu", "2i", 0.5014, 0.252, 0.9974], ["Zn", "2i", 0.1716, 0.9239, 0.6762], ["Zn", "2i", 0.3274, 0.3321, 0.326]], "relaxed_in": "r²SCAN", "starting_structure": "a calculated one from the Alexandria database"}, "values": {"sites": {"Ni": {"Vzz_1e21_V_per_m2": 1.54, "asymmetry": 0.65, "isotope": "61Ni", "quadrupole_coupling_size_MHz": 6.03, "highest_NQR_line_MHz": 3.22}, "Cu1": {"Vzz_1e21_V_per_m2": -1.59, "asymmetry": 0.87, "Vzz_axis": "at 45° to its shortest bond (to Cu)", "isotope": "63Cu", "quadrupole_coupling_size_MHz": 8.48, "highest_NQR_line_MHz": 4.75}, "Cu2": {"Vzz_1e21_V_per_m2": 1.28, "asymmetry": 0.88, "Vzz_axis": "at 22° to its shortest bond (to Zn)", "isotope": "63Cu", "quadrupole_coupling_size_MHz": 6.83, "highest_NQR_line_MHz": 3.83}, "Cu3": {"Vzz_1e21_V_per_m2": -1.41, "asymmetry": 0.38, "Vzz_axis": "at 66° to its shortest bond (to Cu)", "isotope": "63Cu", "quadrupole_coupling_size_MHz": 7.49, "highest_NQR_line_MHz": 3.83}, "Cu4": {"Vzz_1e21_V_per_m2": 1.41, "asymmetry": 0.86, "Vzz_axis": "at 36° to its shortest bond (to Zn)", "isotope": "63Cu", "quadrupole_coupling_size_MHz": 7.52, "highest_NQR_line_MHz": 4.2}, "Zn1": {"Vzz_1e21_V_per_m2": -1.41, "asymmetry": 0.88, "isotope": "67Zn", "quadrupole_coupling_size_MHz": 4.15, "highest_NQR_line_MHz": 1.12}, "Zn2": {"Vzz_1e21_V_per_m2": 0.95, "asymmetry": 0.66, "isotope": "67Zn", "quadrupole_coupling_size_MHz": 2.8, "highest_NQR_line_MHz": 0.783}}}, "ground_state": {"method": "r²SCAN", "program": "our DFT code", "energy_above_hull_meV_per_atom": 36, "magnetic_order": "none"}, "notes_on_the_results": {"notes": ["At Cu1, a coarser mesh of k-points changes the gradient by 7%.", "At Cu2, a coarser mesh of k-points changes the gradient by 9%.", "At Cu3, a coarser mesh of k-points changes the gradient by 6%.", "At Cu4, a coarser mesh of k-points changes the gradient by 7%.", "By Löwdin's projections, Cu1's d orbitals hold 9.80 electrons, and dxy + dx²−y² − (dxz + dyz)/2 − dz² is 0.00, with z along the axis of Vzz; Cu3's d orbitals hold 9.81 electrons, and dxy + dx²−y² − (dxz + dyz)/2 − dz² is 0.00, with z along the axis of Vzz; Cu4's d orbitals hold 9.81 electrons, and dxy + dx²−y² − (dxz + dyz)/2 − dz² is 0.00, with z along the axis of Vzz. These counts move charge from anions to cations, so they compare only between sites with like neighbours, and to about 0.03 electron. A positive imbalance makes Vzz more positive, but uneven p orbitals, which aren't counted, often outweigh it.", "At Ni, Zn1 and Zn2, a coarser mesh of k-points may change the gradient by up to a quarter, or by 0.04 × 10²¹ V/m² where it is small.", "Where the asymmetry is near 1, Vzz's sign and axis say little."]}, "run_times": {"this_property": ["Our DFT code, r²SCAN single point with electric field gradients, 2 runs (12 atoms): 69 s (700 k-points) and 3.5 min (1,386 k-points) on 16 vCPUs (Intel Xeon).", "Our DFT code, r²SCAN single point (12 atoms, 700 k-points): 40 s on 16 vCPUs (AMD EPYC).", "Together these used 85 vCPU-minutes."]}}